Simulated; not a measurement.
{"formula": "Cu4In3AlSe8", "space_group": "P1", "property": "Seebeck coefficient against doping and temperature", "of": {"carriers": "holes"}, "method": {"name": "Boltzmann equation at a constant relaxation time, on r²SCAN's bands with spin–orbit coupling", "program": "The DFT code and BoltzTraP2 26.3.1", "known_error": "In our tests on 18 doped crystals with gaps under 1 eV in r²SCAN, it missed 76 measured coefficients by 24 μV/K in the median, and nine in ten by under 100. Our checks add no k-points between the lines that a note describes, so a value can occasionally be off by several times what they show, above all where many bands cross near an edge, as in a supercell."}, "notes": ["The undoped values hang on the gap, and the coefficient above all on the assumption that electrons and holes have the same relaxation time. At 300 K they hold only for a perfect crystal, since a real one's defects can outnumber so few carriers.", "Each mass is that of one parabolic band with as many holes and the same conductivity or Seebeck coefficient. Those are of the holes alone, and count the undoped crystal's own among them.", "The values without an axis are for grains of all orientations side by side. In so low a symmetry the axes are the conductivity's principal ones, which are found anew at each doping and temperature.", "While one sign of carrier conducts, the coefficient depends on how the relaxation time changes with energy, and not on its length. The second set of values has scattering in proportion to the density of states, which in doped crystals missed measurements by more, nearly always falling short, and sometimes had the wrong sign.", "Doping only moves the Fermi level in the static crystal's bands, which is crude at 10²¹ per cm³. Phonon drag and polarons are left out, and whether the crystal can be so doped or so heated isn't calculated.", "The remaining notes are on the crystal's structure and ground state.", "r²SCAN puts Cu's and Ag's filled d levels too high, so such a compound's gap is typically 0.6 to 1.1 eV too narrow, and can close."], "caution": "Some of these results are doubtful; see the notes after them.", "structure": {"cell": {"a": 5.749, "b": 7.049, "c": 10.761, "alpha": 90.12, "beta": 74.51, "gamma": 65.94}, "sites": [["Cu", "1a", 0, 0, 0], ["Cu", "1a", 0.1216, 0.1317, 0.6359], ["Cu", "1a", 0.4911, 0.5154, 0.5113], ["Cu", "1a", 0.6203, 0.6337, 0.1257], ["In", "1a", 0.2436, 0.2579, 0.2559], ["In", "1a", 0.3764, 0.3822, 0.8757], ["In", "1a", 0.8658, 0.8826, 0.3855], ["Al", "1a", 0.7485, 0.7571, 0.7556], ["Se", "1a", 0.0646, 0.8212, 0.5824], ["Se", "1a", 0.192, 0.929, 0.1792], ["Se", "1a", 0.3131, 0.0494, 0.815], ["Se", "1a", 0.4141, 0.2142, 0.461], ["Se", "1a", 0.5906, 0.3169, 0.0656], ["Se", "1a", 0.7085, 0.4501, 0.6821], ["Se", "1a", 0.7719, 0.5723, 0.317], ["Se", "1a", 0.912, 0.7076, 0.9435]], "relaxed_in": "r²SCAN", "starting_structure": "a calculated one from the Materials Project"}, "values": {"net_doping_per_cm3": [1e+18, 1e+19, 1e+20, 1e+21], "seebeck_coefficient_microvolt_per_K": {"300 K": [539, 349, 183, 70], "600 K": [-109, 409, 285, 124], "900 K": [-131, 26, 322, 160]}, "seebeck_coefficient_with_scattering_by_density_of_states_microvolt_per_K": {"300 K": [283, 227, 92, 35], "600 K": [-247, -324, 118, 64], "900 K": [-133, -188, -218, 68]}, "seebeck_coefficient_by_axis_microvolt_per_K": {"best conducting": {"300 K": [529, 340, 181, 73], "600 K": [-95, 415, 285, 125], "900 K": [-129, 44, 325, 161]}, "second": {"300 K": [549, 357, 188, 75], "600 K": [-101, 417, 292, 126], "900 K": [-140, 40, 325, 159]}, "third": {"300 K": [543, 351, 179, 61], "600 K": [-133, 393, 276, 119], "900 K": [-125, -7, 314, 160]}}, "conductivity_over_relaxation_time_1e18_per_ohm_m_s": {"300 K": [0.03, 0.29, 2.7, 23], "600 K": [0.16, 0.27, 2.4, 21], "900 K": [0.94, 0.66, 2.1, 19]}, "conductivity_over_relaxation_time_by_axis_1e18_per_ohm_m_s": {"best conducting": {"300 K": [0.034, 0.33, 3.0, 25], "600 K": [0.16, 0.29, 2.7, 23], "900 K": [0.95, 0.68, 2.4, 21]}, "second": {"300 K": [0.028, 0.28, 2.7, 24], "600 K": [0.16, 0.27, 2.5, 23], "900 K": [0.93, 0.67, 2.2, 20]}, "third": {"300 K": [0.027, 0.27, 2.5, 19], "600 K": [0.15, 0.24, 2.1, 17], "900 K": [0.92, 0.62, 1.8, 15]}}, "undoped_seebeck_coefficient_microvolt_per_K": {"300 K": -418, "600 K": -201, "900 K": -140}, "undoped_seebeck_coefficient_with_scattering_by_density_of_states_microvolt_per_K": {"300 K": -457, "600 K": -201, "900 K": -126}, "undoped_seebeck_coefficient_by_axis_microvolt_per_K": {"best conducting": {"300 K": -406, "600 K": -200, "900 K": -138}, "second": {"300 K": -425, "600 K": -209, "900 K": -149}, "third": {"300 K": -423, "600 K": -195, "900 K": -132}}, "undoped_conductivity_over_relaxation_time_1e18_per_ohm_m_s": {"300 K": 0.0046, "600 K": 0.23, "900 K": 1.0}, "undoped_conductivity_over_relaxation_time_by_axis_1e18_per_ohm_m_s": {"best conducting": {"300 K": 0.0047, "600 K": 0.24, "900 K": 1.0}, "second": {"300 K": 0.0046, "600 K": 0.23, "900 K": 1.0}, "third": {"300 K": 0.0046, "600 K": 0.23, "900 K": 0.99}}, "undoped_carriers_of_each_sign_per_cm3": {"300 K": 1.1e+16, "600 K": 7.4e+17, "900 K": 4.2e+18}, "fermi_level_below_the_valence_band_top_eV": {"300 K": [-0.08, -0.02, 0.05, 0.19], "600 K": [-0.23, -0.13, 0.0, 0.17], "900 K": [-0.33, -0.26, -0.08, 0.13]}, "conductivity_mass_in_electron_masses": {"300 K": [0.95, 0.97, 1.0, 1.2], "600 K": [1.1, 1.1, 1.2, 1.3], "900 K": [1.3, 1.3, 1.4, 1.5]}, "seebeck_mass_in_electron_masses": {"300 K": [1.5, 1.5, 1.8, 2.4], "600 K": [2.0, 2.0, 2.1, 2.3], "900 K": [2.2, 2.2, 2.2, 2.2]}, "highest_power_factor_over_relaxation_time_1e10_W_per_m_K2_s": {"300 K": 12, "600 K": 33, "900 K": 48}, "doping_at_that_power_factor_per_cm3": {"300 K": 5e+20, "600 K": 8e+20, "900 K": 1e+21}, "seebeck_coefficient_at_that_power_factor_microvolt_per_K": {"300 K": 97, "600 K": 140, "900 K": 163}, "with_a_coefficient_of_at_least_100_microvolt_per_K": {"highest_power_factor_over_relaxation_time_1e10_W_per_m_K2_s": {"300 K": 12}, "doping_at_that_power_factor_per_cm3": {"300 K": 5e+20}, "seebeck_coefficient_at_that_power_factor_microvolt_per_K": {"300 K": 100}}, "gap_of_these_bands_eV": 0.29}, "ground_state": {"method": "r²SCAN", "program": "dft", "energy_above_hull_meV_per_atom": 3, "magnetic_order": "none"}, "notes_on_the_results": {"notes": ["The undoped crystal's own electrons and holes change the coefficient by 10 μV/K or more up to 10¹⁹ per cm³ at 600 K and up to 10²⁰ at 900 K, and the second set's often at heavier doping and lower temperature too. Those values, of which some even have their sign reversed, hang on the gap, and on giving electrons and holes the same relaxation time. r²SCAN usually makes a gap too narrow. HSE06 gives these bands a gap of 1.01 eV.", "The bands have a gap of 0.29 eV, against a gap of 0.32 eV without spin–orbit coupling.", "Within 0.3 eV of their top, the valence bands have maxima at Γ (one valley), at Γ (one valley, 0.04 eV lower) and at Γ (one valley, 0.14 eV lower).", "The sums count the calculated bands' states within 1.2 eV of the band edges, with BoltzTraP2's limit on the Fermi function's argument (fd._FD_XMAX) set to 60. For the second set, our script finds the mean squared velocity at each energy in bins of 0.005 meV, on up to eight randomly shifted k-meshes.", "BoltzTraP2 interpolated the bands from 1,940 k-points that symmetry leaves distinct, and misses further points near the edges by about 1 meV. The crystal's lattice planes lie up to 10.3 Å apart, so each k-point near a band edge was put on a line of 16 across the zone, at right angles to those planes. As a check, the sums were repeated with lines of half as many, and with a Fourier series that is smoother from one line to the next, and on a coarser mesh of the interpolated bands, each time with other random shifts. That changes the given tables of Seebeck coefficients and conductivities by 3% or less, with a coefficient's size taken as at least 86 μV/K and at most 500.", "The highest power factor is sought among the dopings of 10¹⁷ to 10²¹ per cm³ that give the coefficient the carriers' own sign, and leave the Fermi level within 0.5 eV of the gap. At 300 K its coefficient is under 100 μV/K in size, so the carriers' own conduction of heat would leave a poor thermoelectric."]}, "run_times": {"this_property": ["r²SCAN+SOC single point with band energies, 5 runs (16 atoms, 60 k-points): from 94 s (bands at 32 k-points) to 3.9 min (bands at 91 k-points) on 16 vCPUs (Intel Xeon), summing to 15 min.", "r²SCAN+SOC single point with band energies, 10 runs (16 atoms, 60 k-points): from 3.3 min to 16 min (both of those: bands at 164 k-points) on 16 vCPUs (Intel Xeon), summing to 88 min.", "BoltzTraP2, band interpolation and Boltzmann transport, 3 runs (16 atoms, 20 bands): from 1.8 min (1,080 irreducible k-points) to 3.6 min (1,940 irreducible k-points) on 16 vCPUs (AMD EPYC), summing to 8.9 min.", "BoltzTraP2, band interpolation and Boltzmann transport (16 atoms, 20 bands, 1,940 irreducible k-points): 82 s on 4 vCPUs (Intel Xeon).", "BoltzTraP2, band interpolation and search for valleys (16 atoms, 20 bands, 307 irreducible k-points): 25 s on 4 vCPUs (AMD EPYC).", "Together these used 30 vCPU-hours."]}}